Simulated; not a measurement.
{"film": "amorphous In–Ga–Zn oxide (In:Ga:Zn = 3:2:1)", "defect": "one or two trapped holes", "series": "Trapped holes in amorphous In–Ga–Zn oxide (In:Ga:Zn = 3:2:1), from site to site", "method": "Plane-wave PAW DFT in our DFT code, at the one k-point (¼, ¼, ¼) and at the film's own fixed lattice. r²SCAN found the structures, with the middle of a smooth cutoff at 330 eV in the searches and then at 540 eV. HSE06, DD-PBE0 and HISS are single points at those structures, at 510 eV. DD-PBE0 has 1/ε∞ = 0.267 of exact exchange, by the film's calculated ε∞, and HISS is a double range-separated hybrid. An even number of electrons was relaxed without spin, and then tested for a lower magnetic state in r²SCAN, but not in the hybrids. \"HSE06, relaxed\" is no single point, but has each structure converged again in HSE06. At each charge DFT relaxed starting structures about the site. Where a first round of those gave a form of the wanted sort, with an even number of electrons, a learned potential proposed more. The lowest form of that sort was taken, which needn't be the lowest in the cell. Where hops were searched, it then settled, step by step, into any lower minimum that it reaches with its charge kept, either over less than 0.2 eV or, if that minimum is no hop away, by a way no higher than its lowest hop. The film wasn't annealed about it. No atom comes or goes, and charge 0 is the perfect film. At +2 two O are bonded, as a peroxide. The first starts lay within about 3.5 Å of the chosen O, and were followed wherever they relaxed to. At +1 one hole is trapped, within 4.2 Å of the chosen O, and may lie on other atoms. A single hole counts as trapped if two atoms have at least 0.45 of its spin in r²SCAN, by Hirshfeld's moments. r²SCAN tends to spread a hole, and to distort the film too little about it. It may find none where a hybrid would, and the hybrids' single points may bind one too weakly. That, or a missed form, would make the correlation energy U too low. So a hole was also relaxed in HSE06 directly, with the metals pushed back from one O near the defect, and the spin set there. It began from r²SCAN's lowest minimum, or from the form with no hole, and r²SCAN's starts may include its result. In \"HSE06, relaxed\", levels and comparisons between sites take the lower of the two forms, unless that hole went over 4.2 Å away. Where it's over 0.1 eV the lower, those comparisons leave out the other methods' values that involve this charge, as a film's means always do. They leave out those values in every method where HSE06's hole didn't stay at the defect, and r²SCAN's lies over 0.2 eV above one that spread or went elsewhere. A formation energy has the Fermi level at the same method's conduction edge and has Kumagai and Oba's correction for a charge's images. A level (q/q′) is the Fermi level at which those charges' lowest forms tie. Unless they say otherwise, levels are counted from the same method's conduction edge in the perfect cell, with its atoms at rest, so a positive one is in the band. The valence edge is that cell's highest filled level, and a level under it means that the holes would rather be in the band. Two charges' forms may lie at different places, and what is calculated from both then includes the energy of that move. The edges are from a 2×2×2 mesh through Γ. Electrons that spread over more than a quarter of the atoms are the band's, and give no value. Atoms' charges and spins, lengths and harmonic wavenumbers are r²SCAN's, the last with all but the defect's own atoms held. A free energy adds the ideal gases, those atoms' modes and an O₂'s spin states, less the chosen O's three modes for each O of the film that those atoms include or replace, and no other change in the film's vibrations or edges. To see whether the glass itself had relaxed, each of r²SCAN's forms was undone and relaxed, which can miss a gain. A form one hop away wasn't, and may include one. It's the end of a hop that was recorded, and others may end lower. In, Ga and Zn count as bonded to O, F or N within 2.65, 2.35 and 2.5 Å, and to Cl within 0.35 more. Two anions are bonded within 2.1 Å, or 2.3 with Cl. A metal's count of O leaves out an added O₂. Its bond to O is broken or made if it passes that length by 0.15 Å on both sides. Coordinates are in Å from the middle of the defect's anions, or from the O that has most of a lone hole, as are a form's distances to the chosen site and to other forms. The film's change leaves out any atom that is added or taken out, with its bonds.", "film's_making": "The film is modelled by 8 cubic, periodic and stoichiometric cells of 174 atoms, with no surface and no hydrogen of their own. A learned potential cooled each from a melt, at 10 K/ps from 1,900 to 700 K, at no pressure. r²SCAN relaxed the cells to zero pressure, though a cube keeps a shear stress of about 1 GPa, and aged them: it put a vacancy (neutral, and +2) or a proton at each O, or a hydride beside each metal atom, relaxed, undid that and relaxed again, and kept any form that was over 0.04 eV lower with no O–O or metal–metal bond. A wider search can still find lower ones. A sputtered or ALD film isn't made so, and its structure may differ.", "known_errors": "At 30 sites of ten such defects in three compositions, r²SCAN's search was repeated with up to twice the starts and other random shakes. Of their 55 forms, 51 kept their energy within 0.05 eV. The other four differed by 0.3 to 0.5 eV (20 to 35% of r²SCAN's mean gap), two each way, so a search can miss a lower form. In cells four times as large, relaxed again in r²SCAN at the lower cutoff and with no new search, 55 formation energies moved by 0.13 eV, and 39 levels by 0.12 (root mean squares; both about 9% of that gap). Those of charged added O, of two holes and of two trapped electrons moved by up to 0.5. One lone hole spread further there. At the same structures, 16 r²SCAN levels differed in VASP by 0.04 eV, and 47 formation energies by 0.08 (root mean squares; 3 and 6% of that gap). From each method's conduction edge, 27 two-electron levels of added O, and of N, F or Cl in an O's place, lay on average 0.60 eV higher in r²SCAN than in the RPA with G₀W₀'s edge, and 0.42 higher in HSE06 (20 and 14% of G₀W₀'s gap). DD-PBE0's and HISS's differed from the RPA's by 2 and 4% of it (root mean squares).", "lab_check": "No energy or level of this defect in an amorphous film was compared with a measurement, so those and their trends with composition are unchecked. We found no sound measured energy of a peroxide of In, Ga or Zn. In crystals, the enthalpies of making Li₂O₂, SrO₂ and BaO₂ from their metals' oxides and O₂ were compared with measured ones, at 298 K and with r²SCAN's harmonic modes. HSE06's were too high by 0.29 eV for each added O (a root mean square; 49% of their size), which misses our bar of 0.2 eV, DD-PBE0's by 49%, HISS's by 41% and r²SCAN's by 27%. HSE06's changes between metals were off by 17% of the measured changes, within our bar of 50%. In crystalline β-Ga₂O₃ a spin resonance is put down to a hole that traps itself on one O, though that is disputed. r²SCAN's search found none there, which is a miss. HSE06's direct relaxation was added after that, and so doesn't count, but traps one, with its level 0.14 eV (3% of the gap) over the valence edge. HSE06's gap of amorphous InGaZnO₄ is 21% under measured ones, and DD-PBE0's and HISS's are 8 to 9% over.", "cell": {"atoms": "In36 Ga24 Zn12 O102", "side_Å": 13.03, "film's_density_g/cm³": 6.15}, "site": "cell 4, site 91, an O that was chosen for having the largest share of its cell's highest filled level in r²SCAN", "that_O_in_the_perfect_film": {"its_metals_(and_how_many_O_each_has)": "In at 2.01 Å (5 O), In at 2.04 Å (6 O), In at 2.11 Å (6 O)", "Bader_charge_e": -1.3, "electron's_potential_energy_over_the_mean_at_O_eV": 1.01, "atoms_within_3.5_Å_of_it_xyz": "O 0.00 0.00 0.00; In 1.12 1.25 -1.09; In -1.17 -1.55 -0.63; In 0.87 -0.90 1.70; O -0.41 -2.50 1.07; O -0.61 0.32 2.71; O 2.43 -1.42 0.37; O 0.71 2.73 0.40; O -2.40 1.68 0.19; O -1.70 -0.37 -2.40; In -2.49 0.45 1.90; O -2.98 -1.01 0.48; O 0.21 -2.58 -2.02; O 2.06 0.63 2.55; O 3.15 0.95 -0.55; O -0.06 2.32 -2.50; O 1.33 0.12 -3.14; In -2.05 1.75 -2.16"}, "cell's_gap_eV": {"r²SCAN": 1.33, "HSE06": 2.38, "DD-PBE0": 3.24, "HISS": 3.36, "HSE06, relaxed": 2.49}, "calculated_static_permittivity_in_the_correction": 14.0, "charges": [{"charge": "+2", "starting_structures": "50, of which 1 shared their charge with a band, or had no bond to hold it", "it_is": "a peroxide ion", "bonds": ["O–O at 1.492 Å"], "its_anions": [{"atom": "O", "its_metals_(and_how_many_O_each_has)": "In at 2.17 Å (5 O), In at 2.18 Å (6 O)", "Bader_charge_e": -0.72}, {"atom": "O", "its_metals_(and_how_many_O_each_has)": "In at 2.29 Å (6 O), In at 2.39 Å (5 O), In at 2.50 Å (6 O)", "Bader_charge_e": -0.7}], "from_the_chosen_site_Å": 1.25, "film's_change": {"furthest_move": "O by 0.98 Å", "move_over_0.5_Å": "1 O", "bonds_broken": "1 Zn–O"}, "atoms_within_3.5_Å_xyz": "O 0.58 -0.47 -0.05; O -0.58 0.47 0.05; In -0.27 -2.37 -0.71; In 2.14 0.53 -1.19; In -1.60 -0.51 1.98; O 1.83 1.96 0.35; In -0.14 2.65 0.58; In -1.08 0.90 -2.36; O -2.11 -1.74 0.40; O 0.31 -0.54 2.71; O -0.78 -1.22 -2.46; O 0.92 1.51 -2.59; In 1.81 -1.79 1.91; O 0.47 -3.18 1.02; Zn -3.35 -0.41 -0.48", "its_own_atoms'_wavenumbers_cm⁻¹": [833, 528, 402, 376, 254, 212], "formation_energy_eV": {"r²SCAN": 2.38, "HSE06": 2.73, "DD-PBE0": 3.49, "HISS": 3.71, "HSE06, relaxed": 2.85}, "of_which_the_images'_correction_in_r²SCAN_eV": 0.42}, {"charge": "+1", "starting_structures": "11", "atoms_with_at_least_0.1_of_the_hole's_spin": [{"atom": "O", "its_metals_(and_how_many_O_each_has)": "In at 2.18 Å (6 O), In at 2.19 Å (5 O), In at 2.38 Å (6 O)", "Bader_charge_e": -0.99, "spin": 0.51}, {"atom": "O", "its_metals_(and_how_many_O_each_has)": "In at 2.07 Å (5 O), In at 2.09 Å (6 O), In at 2.23 Å (6 O)", "Bader_charge_e": -1.06, "spin": 0.4, "from_the_first_Å": 2.35}], "from_the_chosen_site_Å": 2.47, "film's_change": {"furthest_move": "O by 0.48 Å"}, "atoms_within_3.5_Å_xyz": "O 0.00 0.00 0.00; In 0.81 1.96 0.50; In -0.57 -1.11 1.80; O 1.87 -1.42 -0.13; In -0.07 0.22 -2.37; Zn -2.26 -1.07 -0.59; O -1.08 -2.48 0.31; O -2.07 0.46 -1.82; O 0.06 2.52 -1.47; O 2.77 1.25 0.26; O -1.13 2.70 1.04; O 1.31 -1.24 2.60; O 0.24 -1.90 -2.55; In 0.75 -3.06 -0.79; O -1.03 0.66 3.08; In 3.12 -0.22 -1.25; O 1.92 0.82 -2.66", "formation_energy_eV": {"r²SCAN": 1.24, "HSE06": 1.63, "DD-PBE0": 2.02, "HISS": 2.2, "HSE06, relaxed": 1.68}, "of_which_the_images'_correction_in_r²SCAN_eV": 0.11, "the_hole_as_it_relaxed_in_HSE06_directly,_with_that_method's_lengths_and_spins": {"atoms_with_at_least_0.1_of_the_hole's_spin": [{"atom": "O", "its_metals_(and_how_many_O_each_has)": "In at 2.18 Å (5 O), In at 2.18 Å (6 O), In at 2.45 Å (6 O)", "spin": 0.63}, {"atom": "O", "its_metals_(and_how_many_O_each_has)": "In at 2.05 Å (5 O), In at 2.08 Å (6 O), In at 2.19 Å (6 O)", "spin": 0.31, "from_the_first_Å": 2.3}], "from_the_chosen_site_Å": 2.48, "from_the_other_charges'_forms_Å": {"+2": 1.2}, "film's_change": {"furthest_move": "O by 0.48 Å", "bonds_broken": "1 Zn–O"}, "formation_energy_eV": {"HSE06, relaxed": 1.68}}}], "between_the_charges'_forms_in_r²SCAN_Å": {"+2 and +1": 1.2}, "levels_from_the_conduction_edge_eV": {"(+2/0)": {"r²SCAN": -1.19, "HSE06": -1.37, "DD-PBE0": -1.74, "HISS": -1.85, "HSE06, relaxed": -1.42}, "(+2/+1)": {"r²SCAN": -1.14, "HSE06": -1.11, "DD-PBE0": -1.47, "HISS": -1.5, "HSE06, relaxed": -1.17}, "(+1/0)": {"r²SCAN": -1.24, "HSE06": -1.63, "DD-PBE0": -2.02, "HISS": -2.2, "HSE06, relaxed": -1.68}}, "those_levels_over_the_valence_edge_eV": {"(+2/0)": {"r²SCAN": 0.14, "HSE06": 1.02, "DD-PBE0": 1.5, "HISS": 1.5, "HSE06, relaxed": 1.06}, "(+2/+1)": {"r²SCAN": 0.19, "HSE06": 1.28, "DD-PBE0": 1.77, "HISS": 1.85, "HSE06, relaxed": 1.32}, "(+1/0)": {"r²SCAN": 0.09, "HSE06": 0.75, "DD-PBE0": 1.22, "HISS": 1.15, "HSE06, relaxed": 0.81}}, "correlation_energy_U,_the_second_electron's_level_less_the_first's_eV": {"r²SCAN": -0.1, "HSE06": -0.52, "DD-PBE0": -0.54, "HISS": -0.7, "HSE06, relaxed": -0.51}, "note_on_the_runs": "A run of rough relaxations has up to four, with the time of all and the steps of the longest.", "run_times": ["rough r²SCAN relaxations of a search, in our DFT code, 26 runs (174 atoms): 119 to 2,230 s each on 4 vCPUs (AMD EPYC, Intel Xeon).", "relaxations with a learned potential, and not DFT (174 atoms): 9 s on one shared H100.", "r²SCAN relaxation and single point, in our DFT code, 2 runs (174 atoms): 171 to 445 s each on 8 vCPUs (AMD EPYC).", "single points in HSE06, DD-PBE0, HISS, with the search for lower states, in our DFT code, 2 runs (174 atoms): 60 to 125 s each on one H100.", "HSE06 relaxation and single point, in our DFT code, 3 runs (174 atoms): 31 to 60 s each on one H100.", "r²SCAN force constants by finite differences, in our DFT code, 2 runs (174 atoms): 449 to 1,275 s each on 8 vCPUs (Intel Xeon).", "r²SCAN relaxation and single point, in our DFT code (174 atoms): 12 s on one H200.", "rough r²SCAN relaxations of a search, in our DFT code (174 atoms): 7 s on one H200.", "single points in HSE06, DD-PBE0, HISS, with the search for lower states, in our DFT code (174 atoms): 38 s on one H200.", "HSE06 relaxation and single point, in our DFT code (174 atoms): 21 s on one H200.", "single points in r²SCAN, HSE06, DD-PBE0, HISS, with the search for lower states, in our DFT code (174 atoms): 120 s on one H200.", "single points in HSE06, with the search for lower states, in our DFT code (174 atoms): 36 s on one H200."]}